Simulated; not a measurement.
{"formula": "Ni8Si2Sb", "space_group": "C2/m", "property": "relaxed structure and formation energy", "method": {"name": "r²SCAN", "program": "dft", "known_error": "On alloys and other crystals with few anions or none in our tests, it missed measured formation enthalpies by 0.05 eV per atom and volumes by 1.5% on average. Its competing phases and elements may have used any of our builds. Put on one zero, their energies agreed within 0.13 meV per atom in nine of ten, but about one magnetic run in fifty ended in another state."}, "notes": ["A learned potential took the relaxation's first steps, and DFT finished it. No distortion of lower symmetry was looked for, except any that an order of spins or orbitals brings, so the crystal may be unstable against one.", "The values with spin–orbit coupling rest on a further run, with no atom moved. All the others leave it out.", "The hull is built from a list of measured and predicted phases of these elements, in the same method. Most of those were relaxed by a learned potential and then loosely by DFT, which in a few left the potential's cell as it was.", "In our tests the cohesive energies of 22 transition metals missed by 0.4 eV per atom on average, and a compound carries its elements' errors in proportion.", "The states at the Fermi level are averaged over about 0.1 eV.", "A label such as Ni1 counts that element's sites, in the structure's order.", "The formation energy is relative to ferromagnetic fcc Ni, diamond Si and rhombohedral Sb.", "Our list of phases has no other structure of this formula, so none was compared."], "values": {"formation_energy_eV_per_atom": -0.288, "energy_above_hull_meV_per_atom": 76, "cohesive_energy_eV_per_atom": 4.75, "band_gap_eV": 0.0, "states_at_fermi_level_per_eV_per_atom": 0.66, "unenhanced_sommerfeld_coefficient_mJ_per_K2_per_mol_of_atoms": 1.56, "density_g_per_cm3": 8.42, "volume_Å3_per_atom": 11.6, "magnetic_order": "none", "formation_energy_with_spin_orbit_eV_per_atom": -0.286, "band_gap_with_spin_orbit_eV": 0.0, "states_at_fermi_level_with_spin_orbit_per_eV_per_atom": 0.67, "dimensions_of_bonding": 3, "is_polar": false, "nearest_neighbours_Å": {"Ni–Si": 2.25, "Ni–Sb": 2.43}, "neighbours": {"Ni1": "2 Si at 2.52 Å, 9 Ni at 2.56 to 2.93 Å and 2 Sb at 2.61 Å", "Ni2": "2 Si at 2.26 Å, 8 Ni (2 at 2.31 to 2.33 and 6 at 2.64 to 2.88 Å) and 2 Sb at 2.43 and 3.00 Å", "Ni3": "3 Si (1 at 2.25, 1 at 2.35 and 1 at 2.61 Å), 9 Ni at 2.37 to 2.88 Å and 1 Sb at 2.56 Å", "Si": "10 Ni at 2.25 to 2.61 Å", "Sb": "12 Ni (10 at 2.43 to 2.61 and 2 at 3.00 Å) [distorted icosahedron]"}, "shortest_distances_of_other_pairs_Å": {"Si–Sb": 3.68, "Si–Si": 3.78}, "lowest_mixture_of_other_formulas": [{"formula": "Ni3Si", "space_group": "Pm-3m", "share_of_atoms": 0.727, "formation_energy_eV_per_atom": -0.437, "structure_is_from": "the Materials Project"}, {"formula": "NiSb", "space_group": "P6_3/mmc", "share_of_atoms": 0.182, "formation_energy_eV_per_atom": -0.255, "structure_is_from": "the Materials Project"}, {"formula": "Ni", "share_of_atoms": 0.091}], "energy_above_that_mixture_meV_per_atom": 76}, "structure": {"cell": {"a": 6.257, "b": 11.976, "c": 4.333, "beta": 128.17}, "sites": [["Ni", "4g", 0, 0.1223, 0], ["Ni", "4i", 0.4158, 0, 0.1733], ["Ni", "8j", 0.2391, 0.3154, 0.2483], ["Si", "4h", 0, 0.3384, 0.5], ["Sb", "2c", 0, 0, 0.5]], "relaxed_in": "r²SCAN", "before_relaxation": {"source": "a calculated one from the Alexandria database", "space_group": "C2/m", "cell": {"a": 6.316, "b": 12.103, "c": 4.384, "beta": 128.12}, "sites": [["Ni", "4g", 0, 0.1223, 0], ["Ni", "4i", 0.4154, 0, 0.1736], ["Ni", "8j", 0.2394, 0.3152, 0.2489], ["Si", "4h", 0, 0.3387, 0.5], ["Sb", "2c", 0, 0, 0.5]]}}, "notes_on_the_results": {"notes": ["No lower state came from starting with parallel or opposed spins."]}, "run_times": {"relaxation_and_ground_state": ["The learned potential PET-OMat, first guess at the structure, which DFT may not use (11 atoms): 7 s on 4 vCPUs (Intel Xeon).", "r²SCAN single point, 3 runs (11 atoms): from 14 s (240 k-points, light settings) to 20 s (72 k-points, spin-polarised) on 4 vCPUs (Intel Xeon), summing to 50 s.", "r²SCAN single point, 9 runs: from 7 s (11 atoms, 240 k-points, spin-polarised, light settings) to 27 s (22 atoms, 120 k-points, spin-polarised, light settings) on 16 vCPUs, summing to 2.5 min.", "r²SCAN relaxation (11 atoms, 288 k-points, 6 steps): 13 s on 16 vCPUs (Intel Xeon).", "r²SCAN single point with band energies (11 atoms, 336 k-points, bands at 495 k-points): 11 s on 16 vCPUs (AMD EPYC).", "r²SCAN single point with density of states (11 atoms, 144 k-points, 1,152-point k-mesh for the density of states): 16 s on 16 vCPUs (Intel Xeon).", "r²SCAN+SOC single point with density of states (11 atoms, 144 k-points, 1,152-point k-mesh for the density of states): 30 s on 16 vCPUs (AMD EPYC).", "Together these used 62 vCPU-minutes."]}}